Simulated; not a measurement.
{"formula": "AgCd2InS4", "space_group": "I-42m", "property": "lattice thermal conductivity", "of": {"temperature_K": 300}, "method": {"name": "the phonons' Boltzmann equation with three-phonon, four-phonon and isotope scattering, and wave-like tunnelling between branches, on forces from r²SCAN+rVV10", "program": "The DFT code, phono3py 4.13 and FourPhonon 1.3, with our own scripts for the force constants", "known_error": "In our test of r²SCAN near 300 K on 44 crystals that are bonded in three dimensions, it lay typically 13% above single crystals' measured values and 50% above polycrystals', and one in ten was off by a factor of 2."}, "notes": ["The crystal is taken as perfectly ordered, and any mixing of its elements on one kind of site, as in a solid solution, would usually lower the conductivity, and greatly if their masses differ widely.", "The conductivity is a mean over directions, for the perfect lattice as it is at 0 K, whether or not that survives to this temperature.", "The force constants were fitted to the forces in 140 randomly displaced supercells, with Born charges found by perturbation theory with r²SCAN.", "The strongest bonds set the cubic forces' share, which says little of a loosely held atom.", "The carriers' medians are weighted by the heat that each mode carries, and that of the free path needn't be the product of the other two. These medians follow whichever modes still carry the heat, so more scattering can raise them.", "Branches are counted from the lowest at each wavevector.", "The phonons' mesh has 1,210 wavevectors, and a listed mode's share of the heat is that of all its equivalent wavevectors together. The modes nearest Γ also stand for the longer waves that the mesh misses, so their shares, and those of the lowest frequencies, depend on the mesh. The four-phonon rates are sampled at random, so the lifetime and share of a mode that is scattered mostly that way can be far off.", "Tunnelling between branches is in the conductivity, and is left out of the shares of the heat and of the medians.", "The grains' walls are taken to scatter every phonon. The values by axis within one grain have the bulk crystal's tunnelling.", "Wavevectors q are in the reciprocal axes of the conventional cell.", "The remaining notes are on the crystal's structure and ground state.", "r²SCAN+rVV10 puts Cu's and Ag's filled d levels too high, so such a compound's gap is typically 0.6 to 1.1 eV too narrow, and can close."], "caution": "Some of these results are doubtful; see the notes after them.", "values": {"conductivity_W_per_m_K": 1.8, "conductivity_by_axis_W_per_m_K": {"a": 1.7, "b": 1.7, "c": 2.0}, "isotopically_pure_conductivity_W_per_m_K": 1.8, "conductivity_in_100_nm_grains_W_per_m_K": 1.3, "conductivity_by_axis_within_one_100_nm_grain_W_per_m_K": {"a": 1.3, "b": 1.3, "c": 1.4}, "frequency_below_which_heat_is_carried_in_100_nm_grains_cm-1": {"50%": 41, "90%": 104}, "percent_of_heat_by_the_lowest_three_branches_in_100_nm_grains": 50, "lattice_thermal_diffusivity_mm2_per_s": 1.2, "isochoric_heat_capacity_MJ_per_m3_K": 1.56, "heat_carriers": {"median_free_path_nm": 27, "median_speed_km_per_s": 1.7, "median_lifetime_ps": 15, "percent_of_heat_capacity_that_carries_half_the_heat": 1.1}, "frequency_below_which_heat_is_carried_cm-1": {"50%": 28, "90%": 93}, "percent_of_heat_by_frequency_cm-1": {"0 to 20": 29, "20 to 40": 33, "40 to 60": 16, "60 to 80": 10, "80 to 100": 4, "100 to 120": 4, "over 120": 5}, "percent_of_heat_by_branch": {"1": 30, "2": 23, "3": 10, "4": 3, "5": 4, "6": 5, "7 to 24": 24}, "modes_that_carry_the_most_heat": [{"branch": 1, "at": "q = (1/11, 0, 0)", "equivalent_wavevectors": 4, "frequency_cm-1": 9, "speed_km_per_s": 1.8, "lifetime_ps": 160, "percent_of_heat": 3.6}, {"branch": 3, "at": "q = (0, 0, 1/5)", "equivalent_wavevectors": 2, "frequency_cm-1": 22, "speed_km_per_s": 3.8, "lifetime_ps": 59, "percent_of_heat": 3.5}, {"branch": 2, "at": "q = (1/11, 0, 1/5)", "equivalent_wavevectors": 8, "frequency_cm-1": 18, "speed_km_per_s": 2.1, "lifetime_ps": 56, "percent_of_heat": 3.3}, {"branch": 2, "at": "q = (1/11, 0, 0)", "equivalent_wavevectors": 4, "frequency_cm-1": 10, "speed_km_per_s": 1.9, "lifetime_ps": 120, "percent_of_heat": 3.2}, {"branch": 1, "at": "q = (2/11, 1/11, 1/5)", "equivalent_wavevectors": 16, "frequency_cm-1": 20, "speed_km_per_s": 1.8, "lifetime_ps": 38, "percent_of_heat": 2.4}, {"branch": 1, "at": "q = (1/11, 0, 1/5)", "equivalent_wavevectors": 8, "frequency_cm-1": 10, "speed_km_per_s": 1.3, "lifetime_ps": 120, "percent_of_heat": 2.4}, {"branch": 3, "at": "q = (1/11, 0, 0)", "equivalent_wavevectors": 4, "frequency_cm-1": 20, "speed_km_per_s": 3.8, "lifetime_ps": 22, "percent_of_heat": 2.2}, {"branch": 2, "at": "q = (1/11, 1/11, 0)", "equivalent_wavevectors": 4, "frequency_cm-1": 18, "speed_km_per_s": 2.2, "lifetime_ps": 70, "percent_of_heat": 2.1}], "heat_capacity_weighted_anharmonic_linewidth_percent_of_frequency": 2.2, "cubic_forces_at_classical_thermal_displacements_percent_of_harmonic": 23, "four_phonon_percent_of_heat_carrying_phonons_scattering": 39, "tunnelling_percent_of_conductivity": 6}, "structure": {"cell": {"a": 5.864, "c": 11.463}, "sites": [["Ag", "2a", 0, 0, 0], ["Cd", "4d", 0, 0.5, 0.25], ["In", "2b", 0, 0, 0.5], ["S", "8i", 0.2444, 0.2444, 0.377]], "relaxed_in": "r²SCAN+rVV10", "starting_structure": "a calculated one from the Alexandria database"}, "ground_state": {"method": "r²SCAN+rVV10", "program": "dft", "energy_above_hull_meV_per_atom": 5, "magnetic_order": "none"}, "notes_on_the_results": {"notes": ["The conductivity would be 102% higher without four-phonon scattering, and 1% lower in the relaxation-time approximation. The rise without four-phonon scattering is more than those collisions' share suggests, partly since it rests on modes with little other scattering, which are sampled coarsely.", "Our own correction for the longest sound waves, which phono3py's mesh samples poorly, gives 11% of the conductivity.", "Tunnelling isn't calculated again for the mean values without four-phonon scattering, with one isotope of each element and in grains, but is held at 0.11 W/(m K).", "By the fitted force constants, the lowest optical mode at Γ is 38 cm⁻¹, moving the atoms mostly perpendicular to c, with 49% of its kinetic energy on Ag, 37% on Cd and 13% on S; and the lowest mode of the waves that double the cell, at q = (1/2, 1/2, 0), is 33 cm⁻¹, moving the atoms mostly perpendicular to c, with 63% of its kinetic energy on Ag, 18% on In and 15% on S. Under 40 cm⁻¹ the fit can be off by tens of cm⁻¹, and can hide a weak instability.", "A separate calculation of its harmonic spectrum, by frozen waves, found no imaginary mode at its own wavevectors."]}, "run_times": {"this_property": ["Drawing of randomly displaced supercells: 1 s on 4 vCPUs (AMD EPYC).", "r²SCAN+rVV10 single point, 116 runs: from 6 s (32 atoms, 9 k-points) to 22 s (40 atoms, 9 k-points) on 16 vCPUs, summing to 23 min.", "r²SCAN+rVV10 single point, 28 runs (24 atoms): from 12 s (9 k-points) to 20 s (12 k-points) on 4 vCPUs (AMD EPYC), summing to 7.5 min.", "r²SCAN DFPT permittivity and Born charges with their ground state (8 atoms, 147 k-points, 8×8×8 k-mesh for the density and further k-points of its own for the field's response): 34 s on 16 vCPUs (AMD EPYC).", "phono3py and FourPhonon, phonon Boltzmann transport with three-phonon scattering and randomly sampled four-phonon processes, after a fit of force constants to given forces (8 atoms, 1,210 three-phonon q-points): 2.7 min on 16 vCPUs (AMD EPYC).", "Together these used 7.6 vCPU-hours."]}}